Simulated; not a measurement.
{"material": "amorphous SiO₂/largely crystalline HfO₂ with an oxide layer of 50% La and 50% Lu", "family": "dipole layers between amorphous silica and largely crystalline hafnia", "design": {"dopant": "La", "codopant": "Lu", "share": 50}, "added_cations_1e14_per_cm2": {"La": 3.63, "Lu": 3.63}, "method": "Learned potentials made this structure. NEP89 quenched the two films, and PET-MAD relaxed them, and then, with every mass set to 25 u, melted the middle of the stack at 5000 K, held it at 3200 K for 4.5 ps, cooled it to 1400 K in 9 ps and then to 100 K, and relaxed it. r²SCAN at 500 eV (PAW, Γ point, dipole correction) then relaxed it for up to 12 steps, towards 0.12 eV/Å. Atoms tagged 0 stayed where the potentials put them, and those tagged 2 moved as one body. The undoped stacks' and crystalline oxides' values were calculated beforehand in the DFT code, with the same PAW files. A threshold shift is the vacuum step of a blank, which is the same stack with a layer of HfO₂, less this stack's.", "check_against_measurements": "This method missed its check: for six elements, differences between mean shifts were 0.32 V off, where 0.25 was allowed and predicting no change gives 0.44. That supports a large change's direction, and not its size. The other quantities are unchecked. No measured shift was compared for Lu.", "limits": "There is no silicon channel, gate metal or fixed charge, and the layer was put at the interface by hand. The potentials have no explicit long-range electrostatics. PET-MAD's energies favour large dipoles more than r²SCAN's do, so it probably exaggerates differences between layers. The slab's free faces can set its gap. The melt's height is fixed by an assumed volume for each oxide, which the added thickness mostly repeats.", "note": "This is one small glass. Its step scatters from glass to glass by 0.6 to 1.2 V, depending on the layer, so only the mean of many is a prediction. A state's shares are as the DFT code divides it among the atoms, and another division would give other shares.", "zero_of_the_shifts": "The blank only adds HfO₂ to HfO₂, which should shift nothing, yet its vacuum step lies 0.26 ± 0.05 V from that of the stack with no layer, for an unknown cause. So the zero of these shifts is unsure by about that much, and those from the blank were mostly more negative than the measured ones.", "threshold_shift_of_all_cells_V": {"mean": -0.413, "standard_error": 0.068, "cells": 128, "mean_from_the_stack_with_no_layer": -0.148}, "r2SCAN": {"vacuum_step_hafnia_less_silica_eV": -1.077, "slab_gap_eV": 4.304, "highest_filled_state_shares": {"O": 0.95, "Si": 0.0, "Hf": 0.04, "La": 0.0, "Lu": 0.0}, "lowest_empty_state_shares": {"O": 0.34, "Si": 0.01, "Hf": 0.3, "La": 0.33, "Lu": 0.02}, "threshold_shift_V": -0.548, "largest_force_left_eV_per_angstrom": 0.171, "dopants": {"La": {"effective_coordination_number": 4.85, "oxygen_bond_angstrom": 2.418, "share_of_its_oxygens_on_Si": 0.55, "share_of_its_oxygens_on_Hf": 0.55}, "Lu": {"effective_coordination_number": 5.54, "oxygen_bond_angstrom": 2.23, "share_of_its_oxygens_on_Si": 0.48, "share_of_its_oxygens_on_Hf": 0.61}}, "Si_O_Si_bridges": 41, "oxygens_on_one_Si": 15, "O_O_bonds": 0}, "structure_from_the_learned_potentials": {"cell_angstrom": [10.5, 10.5, 29.0], "elements": "O Si O O O O O O O O O O O Si Si Si O O Si Si O O O O Si Si O Si Si O Si O Si O O O O Si O Si Si O O O Si O O O O O Si O O O O O O O Si O Si O Si O O Si Si Si Si O O O O Hf O O O Hf O O O Hf O O Hf O O Hf Hf O O Hf O O O O Hf O O O O Hf Hf O Hf O Hf Hf O Hf O O O Hf O O Hf O O Hf O O O Hf Hf O Hf O O O O Hf Hf O O Hf O O O O O Hf O O La Lu O O O La O Lu La O O La O O O Lu Lu O O O", "tags": "10011000111011110011001000001110011011000111110101101001111000011100110012112122211122112221111112212122222121121222112122112111221221122111222111111111111111111111", "positions_angstrom": [[7.476, 1.305, 12.502], [8.002, 7.991, 5.962], [7.133, 3.147, 7.333], [8.246, 6.249, 9.191], [2.186, 7.556, 12.721], [8.863, 3.274, 5.426], [6.727, 7.056, 5.576], [1.797, 2.548, 8.412], [1.173, 6.484, 10.441], [5.765, 3.052, 12.005], [3.521, 7.392, 10.402], [3.029, 1.208, 6.498], [9.983, 7.448, 12.236], [6.435, 8.432, 13.346], [8.605, 2.02, 13.514], [4.882, 6.967, 11.097], [7.755, 9.486, 5.301], [6.931, 1.698, 5.076], [6.126, 4.585, 11.607], [2.574, 7.344, 16.34], [6.109, 5.636, 7.708], [7.339, 0.576, 7.437], [0.284, 1.457, 10.321], [2.779, 5.827, 8.314], [5.842, 5.8, 6.121], [6.678, 1.872, 8.204], [9.803, 2.257, 7.881], [6.895, 0.259, 5.878], [2.576, 9.753, 8.762], [1.715, 6.103, 15.593], [0.962, 6.706, 12.05], [10.271, 7.116, 8.094], [10.006, 3.238, 6.563], [3.854, 7.358, 15.241], [5.16, 0.654, 11.715], [5.298, 10.439, 5.88], [6.358, 4.478, 9.991], [6.344, 1.647, 11.316], [10.113, 4.796, 7.008], [2.876, 5.554, 6.714], [8.895, 7.682, 8.752], [6.949, 1.782, 9.826], [6.806, 7.24, 14.336], [5.995, 7.036, 9.964], [9.158, 8.75, 11.65], [9.961, 2.172, 12.649], [8.03, 8.326, 7.547], [4.717, 5.491, 11.827], [1.516, 6.285, 6.129], [9.963, 10.422, 16.839], [0.301, 1.0, 11.884], [4.183, 9.732, 8.046], [9.99, 10.08, 11.968], [0.881, 2.665, 5.914], [4.234, 6.1, 5.991], [9.036, 8.64, 10.032], [5.706, 9.702, 14.041], [2.738, 10.149, 10.294], [2.322, 6.938, 9.386], [3.01, 3.944, 6.521], [10.464, 6.344, 6.67], [6.355, 4.455, 5.306], [4.367, 0.51, 7.084], [8.087, 3.412, 14.036], [1.228, 0.11, 8.228], [6.712, 5.817, 9.162], [2.219, 2.569, 6.832], [7.271, 3.165, 5.72], [0.574, 1.537, 8.74], [2.049, 8.254, 8.526], [9.401, 7.14, 5.664], [5.075, 1.674, 7.986], [7.315, 2.265, 20.318], [9.179, 10.14, 23.496], [7.498, 5.077, 19.402], [6.754, 9.545, 16.682], [5.678, 8.676, 22.102], [9.102, 6.465, 19.688], [2.179, 0.899, 21.916], [2.18, 3.424, 22.104], [7.429, 0.933, 23.871], [7.951, 0.689, 16.58], [2.218, 1.148, 18.075], [2.834, 3.645, 17.058], [7.428, 7.558, 22.392], [3.927, 6.184, 23.863], [4.544, 4.58, 14.885], [4.694, 3.094, 16.286], [2.179, 10.141, 23.497], [3.93, 8.992, 23.923], [9.177, 0.894, 21.913], [6.973, 8.774, 18.537], [4.842, 1.922, 18.045], [7.979, 5.524, 16.053], [5.989, 7.074, 18.007], [7.331, 7.49, 20.27], [5.744, 1.168, 19.727], [3.929, 0.934, 23.867], [2.179, 8.674, 22.105], [8.952, 8.047, 18.357], [5.68, 6.15, 21.91], [3.026, 3.215, 19.042], [3.929, 2.309, 22.396], [9.179, 3.419, 22.107], [5.679, 4.893, 23.492], [7.426, 3.744, 23.922], [3.927, 7.56, 22.394], [7.953, 4.26, 17.567], [7.428, 8.992, 23.919], [2.267, 6.89, 19.493], [2.187, 9.031, 19.05], [0.43, 3.741, 23.922], [8.593, 2.357, 17.624], [5.68, 10.142, 23.496], [9.18, 8.671, 22.104], [0.426, 6.182, 23.872], [0.295, 8.961, 17.97], [4.066, 7.243, 20.29], [9.182, 6.143, 21.911], [1.826, 0.398, 19.907], [2.173, 6.148, 21.913], [3.929, 3.743, 23.922], [4.456, 4.414, 19.599], [1.022, 4.964, 17.214], [0.428, 7.554, 22.397], [7.616, 0.237, 18.775], [5.642, 5.973, 19.738], [3.78, 1.762, 20.319], [0.429, 8.99, 23.924], [7.428, 6.185, 23.863], [5.204, 8.013, 12.281], [2.178, 4.892, 23.495], [7.428, 2.306, 22.397], [10.483, 10.197, 19.568], [6.401, 1.82, 15.761], [0.429, 2.306, 22.396], [5.679, 3.426, 22.102], [0.716, 2.154, 20.198], [3.329, 6.787, 17.675], [0.382, 7.291, 20.281], [5.681, 0.9, 21.915], [9.179, 4.891, 23.496], [0.427, 0.931, 23.868], [3.801, 1.408, 15.241], [0.904, 1.519, 15.694], [3.004, 5.791, 13.897], [1.802, 4.848, 19.132], [5.944, 4.369, 17.205], [8.934, 1.018, 14.758], [3.251, 9.714, 12.334], [0.942, 5.368, 12.943], [5.533, 1.228, 13.934], [8.848, 5.511, 13.92], [0.252, 3.554, 16.039], [5.236, 9.81, 19.118], [4.025, 10.151, 17.104], [7.326, 5.356, 12.261], [0.889, 7.012, 17.734], [7.73, 8.774, 12.4], [9.195, 1.464, 19.645], [5.778, 6.249, 15.985], [9.734, 5.062, 18.294], [1.999, 8.903, 16.36], [1.62, 0.821, 12.794]]}, "structure_after_r2SCAN": {"cell_angstrom": [10.5, 10.5, 29.0], "elements": "O Si O O O O O O O O O O O Si Si Si O O Si Si O O O O Si Si O Si Si O Si O Si O O O O Si O Si Si O O O Si O O O O O Si O O O O O O O Si O Si O Si O O Si Si Si Si O O O O Hf O O O Hf O O O Hf O O Hf O O Hf Hf O O Hf O O O O Hf O O O O Hf Hf O Hf O Hf Hf O Hf O O O Hf O O Hf O O Hf O O O Hf Hf O Hf O O O O Hf Hf O O Hf O O O O O Hf O O La Lu O O O La O Lu La O O La O O O Lu Lu O O O", "tags": "10011000111011110011001000001110011011000111110101101001111000011100110012112122211122112221111112212122222121121222112122112111221221122111222111111111111111111111", "positions_angstrom": [[7.515, 1.366, 12.434], [8.002, 7.991, 5.962], [7.133, 3.147, 7.333], [8.253, 6.246, 9.195], [2.14, 7.633, 12.639], [8.863, 3.274, 5.426], [6.727, 7.056, 5.576], [1.797, 2.548, 8.412], [1.145, 6.545, 10.385], [5.78, 3.093, 12.014], [3.519, 7.435, 10.36], [3.029, 1.208, 6.498], [9.942, 7.471, 12.197], [6.386, 8.536, 13.328], [8.671, 2.094, 13.395], [4.877, 6.999, 11.056], [7.755, 9.486, 5.301], [6.931, 1.698, 5.076], [6.088, 4.629, 11.596], [2.531, 7.414, 16.241], [6.109, 5.636, 7.708], [7.339, 0.576, 7.437], [0.322, 1.408, 10.283], [2.779, 5.827, 8.314], [5.842, 5.8, 6.121], [6.678, 1.872, 8.204], [9.803, 2.257, 7.881], [6.895, 0.259, 5.878], [2.561, 9.76, 8.724], [1.745, 6.116, 15.452], [0.934, 6.751, 11.995], [10.271, 7.116, 8.094], [10.006, 3.238, 6.563], [3.799, 7.445, 15.07], [5.164, 0.722, 11.635], [5.298, 10.439, 5.88], [6.344, 4.493, 9.986], [6.371, 1.691, 11.281], [10.113, 4.796, 7.008], [2.876, 5.554, 6.714], [8.895, 7.682, 8.752], [6.991, 1.83, 9.8], [6.744, 7.379, 14.357], [5.987, 7.058, 9.922], [9.126, 8.788, 11.633], [10.03, 2.204, 12.537], [8.03, 8.326, 7.547], [4.657, 5.516, 11.77], [1.516, 6.285, 6.129], [10.092, 10.611, 16.781], [0.335, 0.984, 11.847], [4.183, 9.732, 8.046], [9.998, 10.086, 11.955], [0.881, 2.665, 5.914], [4.234, 6.1, 5.991], [9.008, 8.665, 10.014], [5.618, 9.823, 13.954], [2.679, 10.157, 10.255], [2.318, 6.968, 9.354], [3.01, 3.944, 6.521], [10.464, 6.344, 6.67], [6.355, 4.455, 5.306], [4.367, 0.51, 7.084], [8.236, 3.537, 13.83], [1.22, 0.107, 8.156], [6.716, 5.825, 9.159], [2.219, 2.569, 6.832], [7.271, 3.165, 5.72], [0.579, 1.521, 8.711], [2.053, 8.26, 8.457], [9.401, 7.14, 5.664], [5.075, 1.674, 7.986], [7.589, 2.411, 20.089], [9.451, 10.325, 23.264], [7.655, 5.261, 19.347], [6.849, 9.752, 16.543], [5.95, 8.861, 21.871], [9.326, 6.608, 19.474], [2.451, 1.084, 21.684], [2.452, 3.609, 21.872], [7.701, 1.118, 23.64], [8.022, 0.9, 16.43], [2.512, 1.14, 17.931], [2.914, 3.731, 17.214], [7.7, 7.743, 22.16], [4.199, 6.369, 23.632], [4.537, 4.621, 14.896], [4.718, 3.174, 16.341], [2.451, 10.326, 23.265], [4.202, 9.177, 23.692], [9.449, 1.078, 21.681], [7.199, 8.888, 18.367], [5.287, 1.767, 17.761], [7.792, 5.507, 15.934], [6.142, 7.236, 17.868], [7.641, 7.706, 20.065], [6.016, 1.244, 19.526], [4.201, 1.119, 23.635], [2.451, 8.859, 21.873], [9.186, 8.151, 18.096], [5.952, 6.335, 21.679], [2.819, 3.437, 19.21], [4.201, 2.494, 22.165], [9.451, 3.604, 21.876], [5.951, 5.078, 23.261], [7.698, 3.928, 23.69], [4.199, 7.745, 22.162], [7.919, 4.38, 17.523], [7.7, 9.177, 23.687], [2.52, 6.95, 19.32], [2.47, 9.083, 18.847], [0.702, 3.926, 23.69], [8.669, 2.531, 17.488], [5.952, 10.327, 23.264], [9.452, 8.856, 21.872], [0.698, 6.367, 23.64], [0.484, 9.106, 17.822], [4.314, 7.464, 20.085], [9.454, 6.328, 21.68], [2.181, 0.394, 19.711], [2.445, 6.333, 21.682], [4.201, 3.928, 23.69], [4.212, 4.798, 19.656], [1.098, 4.978, 17.033], [0.7, 7.739, 22.166], [7.878, 0.316, 18.646], [5.737, 6.056, 19.542], [4.072, 2.003, 20.087], [0.701, 9.175, 23.692], [7.7, 6.37, 23.632], [5.204, 8.038, 12.24], [2.45, 5.077, 23.264], [7.7, 2.491, 22.166], [10.799, 10.335, 19.443], [6.526, 2.078, 15.522], [0.701, 2.491, 22.164], [5.951, 3.611, 21.87], [1.052, 2.365, 19.944], [3.529, 6.828, 17.454], [0.612, 7.5, 20.022], [5.953, 1.085, 21.683], [9.451, 5.076, 23.264], [0.699, 1.116, 23.636], [3.81, 1.546, 15.211], [1.096, 1.457, 15.447], [3.033, 5.844, 13.772], [1.627, 5.055, 19.056], [5.844, 4.52, 17.407], [9.0, 1.091, 14.634], [3.285, 9.712, 12.286], [0.964, 5.407, 12.86], [5.473, 1.403, 13.859], [8.766, 5.675, 13.875], [0.471, 3.511, 15.9], [5.481, 9.874, 19.038], [4.258, 10.133, 16.965], [7.22, 5.504, 12.229], [1.169, 7.154, 17.49], [7.703, 8.849, 12.39], [9.463, 1.574, 19.4], [5.648, 6.338, 15.959], [9.758, 5.26, 17.949], [2.05, 9.033, 16.184], [1.633, 0.809, 12.801]]}, "run_times": ["melt and quench of 2 cells with the learned potential PET-MAD, 64 runs (164 atoms): 2,017 to 5,329 s each on 4 vCPUs (AMD EPYC, Intel Xeon).", "r²SCAN relaxation, 128 runs (164 atoms): 129 to 757 s each on 16 vCPUs (AMD EPYC, Intel Xeon).", "HSE06 single point, 4 runs (164 atoms): 446 to 732 s each on 16 vCPUs (AMD EPYC, Intel Xeon)."]}